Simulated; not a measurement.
{"material": "amorphous SiO₂/largely crystalline HfO₂ with an oxide layer of 75% B and 25% Lu", "family": "dipole layers between amorphous silica and largely crystalline hafnia", "design": {"dopant": "Lu", "codopant": "B", "share": 75}, "added_cations_1e14_per_cm2": {"B": 5.44, "Lu": 1.81}, "method": "Learned potentials made this structure. NEP89 quenched the two films, and PET-MAD relaxed them, and then, with every mass set to 25 u, melted the middle of the stack at 5000 K, held it at 3200 K for 4.5 ps, cooled it to 1400 K in 9 ps and then to 100 K, and relaxed it. r²SCAN at 500 eV (PAW, Γ point, dipole correction) then relaxed it for up to 12 steps, towards 0.12 eV/Å. Atoms tagged 0 stayed where the potentials put them, and those tagged 2 moved as one body. The undoped stacks' and crystalline oxides' values were calculated beforehand in the DFT code, with the same PAW files. A threshold shift is the vacuum step of a blank, which is the same stack with a layer of HfO₂, less this stack's.", "check_against_measurements": "This method missed its check: for six elements, differences between mean shifts were 0.32 V off, where 0.25 was allowed and predicting no change gives 0.44. That supports a large change's direction, and not its size. The other quantities are unchecked. No measured shift was compared for B. No measured shift was compared for Lu.", "limits": "There is no silicon channel, gate metal or fixed charge, and the layer was put at the interface by hand. The potentials have no explicit long-range electrostatics. PET-MAD's energies favour large dipoles more than r²SCAN's do, so it probably exaggerates differences between layers. The slab's free faces can set its gap. The melt's height is fixed by an assumed volume for each oxide, which the added thickness mostly repeats.", "note": "This is one small glass. Its step scatters from glass to glass by 0.6 to 1.2 V, depending on the layer, so only the mean of many is a prediction. A state's shares are as the DFT code divides it among the atoms, and another division would give other shares.", "zero_of_the_shifts": "The blank only adds HfO₂ to HfO₂, which should shift nothing, yet its vacuum step lies 0.26 ± 0.05 V from that of the stack with no layer, for an unknown cause. So the zero of these shifts is unsure by about that much, and those from the blank were mostly more negative than the measured ones. This layer's mean shift is negative from the blank and positive from the stack with no layer, so the calculation doesn't show which way it moves a threshold.", "threshold_shift_of_all_cells_V": {"mean": -0.133, "standard_error": 0.079, "cells": 128, "mean_from_the_stack_with_no_layer": 0.132}, "r2SCAN": {"vacuum_step_hafnia_less_silica_eV": 0.044, "slab_gap_eV": 3.627, "highest_filled_state_shares": {"O": 0.95, "Si": 0.0, "Hf": 0.04, "B": 0.0, "Lu": 0.0}, "lowest_empty_state_shares": {"O": 0.58, "Si": 0.38, "Hf": 0.0, "B": 0.0, "Lu": 0.03}, "threshold_shift_V": -0.778, "largest_force_left_eV_per_angstrom": 0.082, "dopants": {"B": {"effective_coordination_number": 2.94, "oxygen_bond_angstrom": 1.367, "share_of_its_oxygens_on_Si": 0.18, "share_of_its_oxygens_on_Hf": 0.76}, "Lu": {"effective_coordination_number": 5.01, "oxygen_bond_angstrom": 2.188, "share_of_its_oxygens_on_Si": 0.73, "share_of_its_oxygens_on_Hf": 0.55}}, "Si_O_Si_bridges": 38, "oxygens_on_one_Si": 19, "O_O_bonds": 0}, "structure_from_the_learned_potentials": {"cell_angstrom": [10.5, 10.5, 29.0], "elements": "O O Si O O O O O O O Si O O O Si Si O O Si Si O O Si Si O O Si O Si Si O Si Si Si Si Si O Si Si O Si O Si O O O O O Si O O O O O O Si O O O O O O O Si O O Si O O O O O O Hf Hf Hf O O O Hf O O O O O Hf O O O Hf Hf Hf O O O Hf O O O O O Hf O O O O O O O Hf O O O O Hf O Hf O O Hf Hf O O O Hf O O O O O Hf O Hf Hf Hf Hf O Hf O O O Hf O Hf B Lu O B B O Lu B O O O O B B O O O O O O", "tags": "10100010110100101111011010000011100011111111101011110000100000100001011122112221211122111112122221211212212122121111121221112222222111121112222111111111111111111111", "positions_angstrom": [[8.562, 8.764, 10.235], [10.096, 2.97, 6.262], [1.337, 9.865, 11.347], [10.276, 7.886, 8.385], [8.275, 9.634, 7.742], [0.673, 5.413, 7.504], [8.092, 4.354, 10.642], [6.567, 9.819, 5.597], [1.214, 6.33, 9.96], [1.32, 0.63, 12.349], [7.968, 6.648, 6.611], [3.818, 7.023, 17.399], [10.433, 0.871, 7.806], [6.603, 4.826, 8.603], [2.961, 7.38, 18.776], [10.237, 1.318, 6.252], [2.604, 2.274, 13.982], [9.935, 1.832, 13.73], [8.941, 1.526, 12.521], [1.594, 4.922, 10.659], [8.426, 7.992, 5.755], [3.687, 2.396, 11.392], [7.583, 3.536, 14.094], [3.906, 7.888, 8.161], [2.915, 7.291, 12.272], [9.047, 0.356, 5.627], [1.273, 0.52, 8.637], [5.052, 3.951, 6.781], [8.095, 9.594, 6.129], [8.754, 8.41, 8.693], [5.93, 3.676, 14.282], [3.88, 8.282, 11.354], [3.17, 2.635, 9.912], [2.573, 0.771, 6.097], [4.541, 2.48, 7.232], [5.128, 10.182, 6.262], [2.902, 9.562, 11.317], [2.064, 0.684, 13.791], [9.074, 8.98, 11.766], [8.399, 7.828, 12.687], [6.61, 4.622, 10.188], [5.269, 8.288, 12.104], [2.552, 2.693, 15.604], [2.621, 4.162, 9.707], [2.366, 5.056, 12.131], [2.347, 10.496, 7.533], [7.585, 2.33, 12.963], [4.578, 6.407, 8.012], [9.453, 3.504, 10.282], [0.207, 4.194, 11.005], [5.46, 4.654, 11.216], [9.295, 2.062, 10.977], [7.896, 7.128, 8.18], [5.435, 1.147, 6.944], [3.135, 2.264, 6.436], [9.962, 4.317, 7.224], [8.614, 10.442, 12.282], [4.354, 2.448, 8.839], [2.32, 7.533, 7.922], [6.473, 6.124, 6.254], [8.878, 5.3, 6.501], [1.109, 0.936, 5.417], [4.138, 8.124, 9.742], [0.96, 6.769, 8.397], [9.624, 3.639, 8.671], [4.681, 8.892, 7.147], [5.628, 5.337, 7.404], [1.892, 1.772, 9.431], [3.78, 10.468, 5.338], [0.197, 8.832, 11.882], [2.922, 8.758, 15.977], [0.851, 10.02, 9.808], [5.692, 5.834, 21.651], [6.947, 2.332, 23.233], [0.148, 5.881, 19.495], [6.386, 1.977, 19.667], [8.415, 5.836, 21.838], [5.692, 2.332, 21.651], [5.655, 0.583, 23.608], [9.422, 6.423, 13.955], [5.653, 7.589, 23.607], [4.09, 7.868, 19.87], [8.294, 0.4, 15.664], [8.254, 4.887, 13.487], [0.4, 4.085, 23.599], [9.531, 7.584, 22.126], [3.475, 10.424, 13.974], [3.294, 1.414, 16.403], [10.001, 4.041, 20.041], [0.94, 8.849, 16.348], [4.51, 10.206, 15.666], [6.949, 9.331, 23.233], [6.031, 1.336, 15.938], [3.167, 2.335, 21.847], [5.695, 9.329, 21.649], [9.529, 4.084, 22.125], [0.401, 0.584, 23.6], [9.701, 0.641, 20.034], [8.417, 9.333, 21.839], [4.995, 2.556, 18.3], [6.341, 10.023, 14.64], [4.279, 7.587, 22.137], [8.544, 6.018, 18.521], [8.096, 7.582, 23.656], [2.841, 4.084, 23.659], [9.702, 2.364, 17.683], [5.653, 4.086, 23.608], [6.668, 4.64, 16.864], [8.094, 4.084, 23.651], [1.692, 9.333, 23.233], [9.809, 5.443, 15.67], [0.399, 7.584, 23.6], [2.096, 6.149, 19.323], [1.006, 6.837, 16.628], [5.443, 3.293, 16.393], [1.731, 0.508, 19.586], [0.354, 2.274, 19.386], [0.443, 5.828, 21.643], [0.17, 4.883, 17.694], [1.693, 5.832, 23.231], [6.948, 5.834, 23.232], [6.904, 7.789, 18.927], [9.979, 7.73, 19.965], [7.605, 3.272, 18.987], [9.53, 0.585, 22.127], [3.164, 9.337, 21.847], [2.84, 0.585, 23.662], [3.165, 5.836, 21.845], [0.44, 2.332, 21.645], [8.096, 0.583, 23.654], [4.281, 0.585, 22.138], [4.544, 0.627, 20.071], [0.319, 9.576, 19.455], [5.669, 9.282, 19.381], [9.964, 1.531, 15.794], [4.281, 4.087, 22.136], [1.032, 2.856, 15.929], [3.32, 1.227, 18.556], [7.035, 0.216, 19.293], [0.442, 9.329, 21.645], [8.413, 2.333, 21.839], [1.694, 2.334, 23.231], [2.839, 7.584, 23.66], [8.546, 4.147, 17.488], [3.901, 7.807, 16.304], [6.405, 8.109, 13.812], [8.575, 8.033, 17.285], [2.005, 6.372, 12.642], [0.248, 5.732, 16.619], [7.77, 7.145, 15.18], [4.174, 3.705, 12.869], [7.01, 0.48, 15.408], [0.842, 6.481, 13.283], [1.06, 0.148, 15.003], [1.865, 8.57, 18.412], [3.632, 3.904, 15.643], [8.653, 7.853, 15.952], [7.952, 7.24, 18.285], [4.987, 8.018, 15.5], [0.037, 10.19, 17.458], [8.322, 3.102, 15.517], [9.784, 8.238, 15.228], [2.151, 2.807, 18.732], [4.612, 9.982, 17.738]]}, "structure_after_r2SCAN": {"cell_angstrom": [10.5, 10.5, 29.0], "elements": "O O Si O O O O O O O Si O O O Si Si O O Si Si O O Si Si O O Si O Si Si O Si Si Si Si Si O Si Si O Si O Si O O O O O Si O O O O O O Si O O O O O O O Si O O Si O O O O O O Hf Hf Hf O O O Hf O O O O O Hf O O O Hf Hf Hf O O O Hf O O O O O Hf O O O O O O O Hf O O O O Hf O Hf O O Hf Hf O O O Hf O O O O O Hf O Hf Hf Hf Hf O Hf O O O Hf O Hf B Lu O B B O Lu B O O O O B B O O O O O O", "tags": "10100010110100101111011010000011100011111111101011110000100000100001011122112221211122111112122221211212212122121111121221112222222111121112222111111111111111111111", "positions_angstrom": [[8.543, 8.883, 10.196], [10.096, 2.97, 6.262], [1.264, 9.963, 11.337], [10.276, 7.886, 8.385], [8.275, 9.634, 7.742], [0.673, 5.413, 7.504], [8.115, 4.481, 10.619], [6.567, 9.819, 5.597], [1.192, 6.36, 9.961], [1.253, 0.836, 12.179], [7.968, 6.648, 6.611], [3.666, 7.588, 17.32], [10.433, 0.871, 7.806], [6.603, 4.826, 8.603], [2.801, 8.056, 18.651], [10.237, 1.318, 6.252], [2.387, 2.67, 13.753], [9.887, 2.094, 13.636], [8.858, 1.717, 12.491], [1.573, 4.945, 10.638], [8.426, 7.992, 5.755], [3.72, 2.509, 11.372], [7.593, 3.895, 13.931], [3.906, 7.888, 8.161], [3.086, 7.292, 12.306], [9.047, 0.356, 5.627], [1.273, 0.52, 8.637], [5.052, 3.951, 6.781], [8.095, 9.594, 6.129], [8.754, 8.41, 8.693], [5.957, 4.121, 14.082], [3.888, 8.38, 11.35], [3.165, 2.664, 9.904], [2.573, 0.771, 6.097], [4.541, 2.48, 7.232], [5.128, 10.182, 6.262], [2.8, 9.564, 11.384], [1.97, 1.062, 13.618], [8.965, 9.19, 11.736], [8.268, 8.037, 12.612], [6.629, 4.735, 10.19], [5.292, 8.552, 12.038], [2.421, 3.166, 15.341], [2.575, 4.176, 9.664], [2.339, 5.15, 12.081], [2.347, 10.496, 7.533], [7.54, 2.614, 12.881], [4.578, 6.407, 8.012], [9.436, 3.568, 10.273], [0.201, 4.215, 11.003], [5.45, 4.857, 11.168], [9.218, 2.124, 10.916], [7.896, 7.128, 8.18], [5.435, 1.147, 6.944], [3.135, 2.264, 6.436], [9.962, 4.317, 7.224], [8.474, 10.633, 12.273], [4.354, 2.448, 8.839], [2.32, 7.533, 7.922], [6.473, 6.124, 6.254], [8.878, 5.3, 6.501], [1.109, 0.936, 5.417], [4.103, 8.193, 9.733], [0.96, 6.769, 8.397], [9.624, 3.639, 8.671], [4.681, 8.892, 7.147], [5.628, 5.337, 7.404], [1.905, 1.762, 9.433], [3.78, 10.468, 5.338], [0.079, 9.021, 11.928], [2.818, 9.248, 15.8], [0.841, 9.994, 9.773], [5.513, 6.6, 21.468], [6.768, 3.098, 23.05], [-0.039, 6.614, 19.338], [6.224, 2.683, 19.497], [8.236, 6.602, 21.655], [5.514, 3.099, 21.468], [5.476, 1.35, 23.424], [9.431, 6.758, 13.828], [5.474, 8.355, 23.424], [3.931, 8.597, 19.712], [8.187, 0.889, 15.56], [8.328, 5.202, 13.31], [0.221, 4.851, 23.416], [9.352, 8.351, 21.943], [3.438, 10.91, 13.81], [3.181, 1.95, 16.199], [9.814, 4.773, 19.876], [0.841, 9.388, 16.197], [4.413, 10.699, 15.526], [6.77, 10.097, 23.05], [5.924, 1.844, 15.729], [2.988, 3.102, 21.664], [5.516, 10.096, 21.466], [9.351, 4.851, 21.942], [0.222, 1.35, 23.417], [9.562, 1.397, 19.844], [8.238, 10.1, 21.656], [4.888, 3.182, 18.045], [6.263, 10.448, 14.553], [4.1, 8.354, 21.954], [8.423, 6.688, 18.279], [7.918, 8.349, 23.473], [2.663, 4.851, 23.476], [9.608, 2.989, 17.56], [5.475, 4.853, 23.425], [6.588, 5.174, 16.59], [7.915, 4.851, 23.468], [1.513, 10.1, 23.05], [9.781, 5.881, 15.576], [0.221, 8.351, 23.417], [1.912, 6.864, 19.225], [0.93, 7.369, 16.498], [5.37, 3.821, 16.152], [1.573, 1.206, 19.35], [0.27, 3.036, 19.248], [0.264, 6.595, 21.46], [0.105, 5.454, 17.634], [1.514, 6.598, 23.048], [6.77, 6.601, 23.049], [6.81, 8.505, 18.694], [9.776, 8.481, 19.765], [7.454, 3.951, 18.803], [9.351, 1.352, 21.944], [2.986, 10.103, 21.664], [2.662, 1.351, 23.479], [2.987, 6.602, 21.662], [0.261, 3.099, 21.462], [7.917, 1.349, 23.471], [4.102, 1.352, 21.955], [4.391, 1.361, 19.879], [0.122, 10.317, 19.264], [5.56, 9.971, 19.22], [9.876, 1.982, 15.762], [4.102, 4.853, 21.953], [0.933, 3.365, 15.762], [3.183, 1.9, 18.353], [6.886, 0.929, 19.12], [0.263, 10.096, 21.462], [8.234, 3.1, 21.656], [1.515, 3.1, 23.048], [2.66, 8.351, 23.477], [8.452, 4.752, 17.312], [3.777, 8.311, 16.192], [6.347, 8.484, 13.815], [8.519, 8.697, 17.063], [2.045, 6.478, 12.592], [0.21, 6.24, 16.525], [7.772, 7.518, 15.101], [4.157, 3.936, 12.796], [6.912, 0.954, 15.274], [0.872, 6.676, 13.182], [1.026, 0.554, 14.868], [1.701, 9.235, 18.231], [3.569, 4.328, 15.21], [8.638, 8.346, 15.763], [7.858, 7.931, 18.064], [4.889, 8.474, 15.417], [-0.098, 10.842, 17.214], [8.282, 3.547, 15.384], [9.751, 8.694, 15.005], [2.088, 3.512, 18.577], [4.483, 10.577, 17.584]]}, "run_times": ["melt and quench of 2 cells with the learned potential PET-MAD, 64 runs (164 atoms): 1,990 to 3,538 s each on 4 vCPUs (AMD EPYC, Intel Xeon).", "r²SCAN relaxation, 128 runs (164 atoms): 103 to 1,039 s each on 16 vCPUs (AMD EPYC, Intel Xeon).", "HSE06 single point, 4 runs (164 atoms): 439 to 869 s each on 16 vCPUs (AMD EPYC, Intel Xeon)."]}